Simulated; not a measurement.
{"formula": "Ru2Si3", "space_group": "Pbcn", "property": "relaxed structure and ground state", "method": {"name": "vdW-DF3-opt2", "program": "VASP 6.6.1", "in_general": "The crystal is relaxed with density functional theory in VASP, a plane-wave PAW code, using vdW-DF3-opt2, a nonlocal van der Waals functional, with spin. DFT starts from a learned potential's guess (PET-MAD or PET-OMat) where that lies near the starting structure, and from the starting structure too where the guess goes far. A few collinear magnetic orders are tried wherever a moment survives, and the relaxation keeps the starting symmetry unless such an order lowers it. All this is at 0 K, for perfectly ordered crystals, without zero-point energy, spin–orbit coupling or a Hubbard U. VASP gives the energies, forces and stresses, and our own optimiser moves the atoms and the cell, with the stress corrected for the finite cutoff."}, "values": {"volume_Å3_per_atom": 13.84, "density_g_per_cm3": 6.87, "formation_energy_eV_per_atom": -0.602, "band_gap_eV": 0.54, "least_direct_gap_eV": 0.54, "magnetic_order": "none"}, "structure": {"cell": {"a": 11.099, "b": 8.98, "c": 5.554}, "sites": [["Ru", "4c", 0, 0.0406, 0.25], ["Ru", "4c", 0, 0.5751, 0.25], ["Ru", "8d", 0.2458, 0.1873, 0.2369], ["Si", "8d", 0.0735, 0.2078, 0.9455], ["Si", "8d", 0.1308, 0.3937, 0.3958], ["Si", "8d", 0.1799, 0.0635, 0.5878]], "relaxed_in": "vdW-DF3-opt2", "starting_structure": "a calculated one from the Materials Project", "before_relaxation": {"space_group": "Pbcn", "cell": {"a": 11.091, "b": 8.951, "c": 5.543}, "sites": [["Ru", "4c", 0, 0.0399, 0.25], ["Ru", "4c", 0, 0.5762, 0.25], ["Ru", "8d", 0.2456, 0.1878, 0.2369], ["Si", "8d", 0.0741, 0.2056, 0.9418], ["Si", "8d", 0.1321, 0.3962, 0.3963], ["Si", "8d", 0.1797, 0.0628, 0.5868]]}}, "notes_on_the_results": {"notes": ["Relaxed Ru₂Si₃: space group Pbcn, 40 atoms in the primitive cell, 13.84 Å³ per atom, 6.87 g/cm³", "Neighbours: Ru1 has 8 Si at 2.38 to 2.75 Å and 4 Ru (2 at 2.87 and 2 at 3.03 Å). Ru2 has 6 Si (2 at 2.33, 2 at 2.38 and 2 at 2.46 Å) and 4 Ru (2 at 3.00 and 2 at 3.09 Å). Ru3 has 7 Si at 2.36 to 2.52 Å and 4 Ru (3 at 3.00 and 1 at 3.03 Å). Si1 has 5 Ru at 2.38 to 2.61 Å and 3 Si (1 at 2.65, 1 at 2.72 and 1 at 2.82 Å). Si2 has 4 Ru at 2.33 to 2.46 Å and 2 Si at 2.74 and 2.81 Å. Si3 has 5 Ru at 2.36 to 2.75 Å and 4 Si at 2.65 to 2.82 Å.", "Formation energy: −0.602 eV per atom, from hcp Ru (space group P6_3/mmc) and Si (space group Fd-3m).", "Magnetism: no moments survive from a start with parallel spins.", "Band gap (vdW-DF3-opt2): 0.54 eV, direct, at Γ."]}, "run_times": {"this_calculation": ["The learned potential PET-MAD, first guess at the structure, which DFT may not use (40 atoms): 13 s on 4 vCPUs (AMD EPYC).", "VASP, vdW-DF3-opt2 single point, 3 runs (40 atoms): from 2.5 min (8 k-points, spin-polarised, light settings) to 7.1 min (64 k-points) on 32 vCPUs (AMD EPYC), summing to 15 min.", "The learned potential PET-OMat, finite-difference Hessian to precondition DFT's relaxation (40 atoms): 17 s on 4 vCPUs (AMD EPYC).", "VASP, vdW-DF3-opt2 relaxation (40 atoms, 24 k-points, 4 steps): 11 min on 32 vCPUs (AMD EPYC).", "VASP, vdW-DF3-opt2 single point with band energies (40 atoms, 54 k-points, bands at 73 k-points): 12 min on 32 vCPUs (Intel Xeon).", "Together these used 20 vCPU-hours."]}}